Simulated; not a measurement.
{"formula": "LaGdO2Te", "space_group": "I4mm", "property": "magnetocrystalline anisotropy and orbital moments", "method": {"name": "r²SCAN with spin–orbit coupling, in the projected form, by second variation, and then self-consistently", "program": "dft", "known_error": "On insulators of Gd and Eu in our tests, the results that passed our checks missed the measured anisotropy by up to 0.4 meV for each such atom. r²SCAN has no unique form for spins that can tilt. On 60 random magnets with small cells, in the DFT code but with older PAW data and coarser k-meshes, the spin–orbit part in its multicollinear form, which we trust less, differed from the projected form's by a median of 21%, and had the other sign for 6."}, "notes": ["In the calculated order, spins are opposed in all of the Gd–Gd pairs at 4.05 Å and in none at 5.72 Å. The real crystal's pattern can be another.", "A half-filled f shell has next to no orbital moment, so its own anisotropy is small. In our tests on gadolinium and on compounds of it and of europium, the results that passed our checks missed the measured anisotropy by up to 0.4 meV for each such atom in insulators, in r²SCAN, and by up to 1.8 in metals, in PBEsol.", "The anisotropy is for 0 K, and includes the dipolar energy. We haven't tested the orbital moments against measurements.", "The remaining notes are on the crystal's structure and ground state.", "The gap in r²SCAN is typically 20 to 30% too narrow, by our tests.", "With spin–orbit coupling a gap in r²SCAN is usually too narrow, so it needn't be nearer the real one than the gap without.", "r²SCAN can choose the wrong magnetic order, or give one to a crystal that really has none."], "structure": {"cell": {"a": 4.045, "c": 12.91}, "sites": [["La", "2a", 0, 0, 0], ["Gd", "2a", 0, 0, 0.3204], ["O", "4b", 0, 0.5, 0.4039], ["Te", "2a", 0, 0, 0.6625]], "relaxed_in": "r²SCAN", "starting_structure": "a calculated one from the Open Quantum Materials Database"}, "values": {"anisotropy_constant_MJ_per_m3": 0.11, "anisotropy_energy_meV_per_magnetic_atom": 0.075, "easy_axis": "c", "hard_axis": "[1 −1 0]", "direction_is_clear_of_the_known_error": false, "orbital_moments_μB": {"spins along c": {"Gd": 0.019}, "spins along [110]": {"Gd": 0.016}}}, "ground_state": {"method": "r²SCAN", "program": "dft", "energy_above_hull_meV_per_atom": 13, "magnetic_order": "antiferromagnetic"}, "notes_on_the_results": {"notes": ["Spin–orbit coupling is added to the collinear state by second variation, and then self-consistently. In r²SCAN the spin moments within atomic spheres are Gd ±6.86 μB. Without spin–orbit coupling, and on a rough k-mesh, the gap is about 2.1 eV. With the coupling, the narrowest in the self-consistent runs is 1.97 eV.", "The easiest direction comes out as c. Spins along [110] cost 0.075 meV per magnetic atom more, and along [1 −1 0], the hardest, 0.078. The barrier between the first two is K = 0.114 MJ/m³, to within about 0.001 from the k-points and their smearing. K is less than semilocal functionals can miss by for half-filled f shells, so which direction is easier isn't settled. The order has less symmetry than the crystal, and this is for the domain whose spins are reversed by the shortest step along [1 −1 1] and kept by that along [111].", "In meV per magnetic atom, the energy along [110] less that along c is made of +0.004 from spin–orbit coupling in second variation, −0.005 from making it self-consistent and +0.076 from the dipolar fields between the atoms (without a sample's shape). Half the change in each element's spin–orbit energy is La +0.005, Gd −0.020, O +0.009, Te −0.034. That splits what two elements cause together equally between them, and would add up to the first part if second order were exact. Here the shares add up to −0.039, which is far from it, so they are at best a rough guide to which element causes the anisotropy.", "Orbital moments are means over a site's atoms, projected on orthogonalised (Löwdin) atomic orbitals, in second variation, and positive where parallel to the atom's spin.", "The dipolar part is summed over the spin density of the run without spin–orbit coupling. It leaves out each atom's field on itself, taking an atom to be all the points that lie nearest to it. With touching spheres as the atoms, it would be +0.079 meV per magnetic atom, in place of +0.076.", "In its projected form, r²SCAN sees the spin density only along the direction that is being tested, so a tilt of the spins away from that direction has no exchange field.", "The finest k-mesh has 384 points, with a smearing of 0.05 eV. The directions are compared by their free energies at that smearing. The PAW data and the cutoff, of 594 eV, are the defaults of the DFT code."]}, "run_times": {"this_property": ["r²SCAN single point (10 atoms, 48 k-points, spin-polarised): 8 s on 16 vCPUs (Intel Xeon).", "NumPy and SciPy, dipolar sum over the spin density: 3 s on 16 vCPUs (Intel Xeon).", "r²SCAN single point with force-theorem magnetic anisotropy, continued from the converged state, 2 runs (10 atoms, 48 k-points, spin-polarised): 21 s and 64 s (384-point k-mesh for the non-self-consistent bands) on 16 vCPUs (Intel Xeon).", "r²SCAN+SOC single point, 3 runs (10 atoms, 384 k-points, non-collinear): 84 to 91 s each on 16 vCPUs (Intel Xeon), summing to 4.4 min.", "Together these used 96 vCPU-minutes."]}}